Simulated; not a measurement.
{"formula": "SrNi4B4", "space_group": "P4_2/n", "property": "Bader charges", "method": {"name": "r²SCAN, with Bader's analysis of the density", "program": "our DFT code", "known_error": "In our tests on over 100 crystals, our DFT code's and VASP's mean charges of an element differed by 0.01 e in the median, and by about 0.3 e at most, in perchlorates, where our DFT code's match a calculation with all the electrons."}, "notes": ["A Bader charge is not an oxidation state: in a salt it's usually smaller, and in an alloy it also counts how the atoms share the space.", "Our own script averages the atoms' charges, and gives any maximum of the density on a bond between two like atoms of a non-metal or metalloid to those atoms.", "Electrons between the atoms, as in an electride, count as an atom's unless the density has a maximum there."], "structure": {"origin_choice": 2, "cell": {"a": 7.261, "c": 3.695}, "sites": [["Sr", "2a", 0.25, 0.25, 0.25], ["Ni", "8g", 0.1093, 0.6466, 0.1562], ["B", "8g", 0.0446, 0.9194, 0.1551]], "relaxed_in": "r²SCAN", "starting_structure": "a calculated one from the Alexandria database"}, "values": {"mean_charges_e": {"Sr": 1.37, "Ni": -0.03, "B": -0.31}, "mean_basin_volumes_Å3": {"Sr": 15.8, "Ni": 11.2, "B": 9.2}}, "ground_state": {"method": "r²SCAN", "program": "our DFT code", "energy_above_hull_meV_per_atom": 112, "magnetic_order": "none"}, "run_times": {"this_property": ["Our DFT code, r²SCAN single point with Bader charges (18 atoms, 450 k-points): 23 s on 16 vCPUs (Intel Xeon)."]}}